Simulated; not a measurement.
{"formula": "HfPtZn2", "space_group": "F-43m", "property": "optical response and colour of a metal", "method": {"name": "r²SCAN", "program": "dft", "known_error": "In our tests on 21 metals, its reflectance near 633 nm missed the measured one by 4 percentage points in the median, but by 19 to 28 in copper, TiN and AuAl₂, and in an earlier test by 38 in VN."}, "notes": ["The spectrum is that of independent particles, without local fields or spin–orbit coupling. The free electrons' damping isn't calculated, but taken as 0.1 eV. The transitions between bands are smeared by 0.1 eV, and their lifetimes, which would smooth peaks and dips, are left out.", "A reflectance is a flat surface's at normal incidence, and the colour is that of its mirror reflection in daylight. They and ε are means over polarisations. The film is free-standing and has that mean ε, and the sunlight is AM1.5G. The sphere is far smaller than the wavelength, and a value for a range is a mean over photon energy. The dip is the lowest clear local minimum from 390 to 750 nm, and its place is only rough.", "The lowest plasmon is taken as the first energy at which ε₁ rises through zero with an ε₂ under 2, or under 5 if that zero is sharp. The strongest peak of energy loss can lie far higher. Over 8 eV ε₁ often grazes zero, so the plasmon can be many eV wide, and another zero could have counted. Its energy hasn't been tested against measurement."], "caution": "The crystal's structure or ground state is in some doubt; see the notes after the results.", "values": {"unscreened_plasma_energy_of_free_electrons_eV": 3.58, "lowest_plasmon_eV": 14.09, "interband_onset_eV": null, "reflectance_percent": {"450 nm": 41, "550 nm": 44, "633 nm": 58, "650 nm": 61}, "permittivity_at_633_nm": {"ε1": -5.2, "ε2": 16}, "dip_in_reflectance": {"wavelength_nm": 400, "reflectance_percent": 39}, "interband_ε2": {"0.5 eV": 0.43, "0.75 eV": 4.7, "1 eV": 25, "1.25 eV": 38, "1.5 eV": 44, "2 eV": 15, "3 eV": 12, "5 eV": 12}, "plasmonic_quality_−ε1/ε2_at_633_nm": 0.32, "colour_CIELAB": {"L*": 73, "a*": 9, "b*": 6, "C*": 10}, "sunlight_absorbed_by_an_opaque_piece_percent": 47, "daylight_through_a_10_nm_film_percent": 33, "absorption_of_a_small_sphere_in_water_um2_per_um3": {"400 to 700 nm": 15, "700 to 1350 nm": 2.9}, "mean_interband_ε2_from_800_to_2500_nm": 24}, "structure": {"cell": {"a": 6.333}, "sites": [["Hf", "4a", 0, 0, 0], ["Pt", "4c", 0.25, 0.25, 0.25], ["Zn", "4b", 0.5, 0.5, 0.5], ["Zn", "4d", 0.75, 0.75, 0.75]], "relaxed_in": "r²SCAN", "starting_structure": "a calculated one from the Open Quantum Materials Database"}, "ground_state": {"method": "r²SCAN", "program": "dft", "energy_above_hull_meV_per_atom": 79, "magnetic_order": "none"}, "notes_on_the_results": {"notes": ["The mean ε₁ first rises through zero at 0.58 eV, but with an ε₂ of 6.7 that is too damped to count as a plasmon. The lowest zero that is sharp, or has little loss, is the plasmon at 14.09 eV.", "Up to 8 eV, the mean ε₂ of the transitions between bands has local peaks of 44 at 1.5 eV, 18 at 4.0 eV and 14 at 6.0 eV. It is already over 1 at 0.3 eV, the lowest energy that is looked at, so no onset is given. But it falls under 1 higher up. Counting only energies below 5 eV, it stays there longest from 0.35 eV, and that stretch ends at 0.67 eV. A clear window, in which it stays under 1 just above the plasmon, is looked for only where the plasmon lies under 5 eV.", "Between 0.5 and 5 eV, a small sphere of it in water absorbs with its most prominent peak at 4.54 eV, where its cross-section for each volume is 46 μm² per μm³ and ε is −1.6 + 10i. The sphere's plasmon needs ε₁ near −3.5 and a small ε₂.", "The remaining notes are on the crystal's structure and ground state.", "Another structure of this formula, one from OQMD in space group Cmcm, lies 59 meV per atom below the crystal."]}, "run_times": {"this_property": ["r²SCAN single point with independent-particle optics (4 atoms, 1,024 k-points, 65 bands, k·p interpolation between the k-points): 20 s on 4 vCPUs (Intel Xeon)."]}}